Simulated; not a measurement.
{"formula": "AgCu(SeO4)2", "space_group": "P-1", "property": "magnetic ground state among collinear orders", "method": {"name": "r²SCAN", "program": "dft", "known_error": "On insulators without a U in our tests, it told rightly whether a magnet has a net moment or is an antiferromagnet in 124 of 135, missed measured ordered moments by 0.4 μB on average, and gave an order to 9 of 22 that really have none. Its competing phases and elements may have used one too. Put on one zero, their energies agreed within 0.13 meV per atom in nine of ten, but about one magnetic run in fifty ended in another state."}, "notes": ["The moments are spins alone, and a site's is that within a sphere whose radius is about 0.4 of its atom's shortest bond.", "A label such as O2 counts that element's sites, in the structure's order.", "r²SCAN binds monovalent Cu in oxides too weakly against divalent Cu and the metal, by about 0.1 eV for each Cu atom in our test against measurement. So it makes Cu₂O unstable against CuO and Cu, though the real one is stable."], "caution": "Some of these results are doubtful; see the notes after them.", "structure": {"cell": {"a": 4.882, "b": 4.968, "c": 7.084, "alpha": 94.58, "beta": 93.3, "gamma": 110.44}, "sites": [["Ag", "1a", 0, 0, 0], ["Cu", "1b", 0, 0, 0.5], ["Se", "2i", 0.3517, 0.6461, 0.2689], ["O", "2i", 0.2145, 0.2861, 0.2556], ["O", "2i", 0.2388, 0.7664, 0.4607], ["O", "2i", 0.2675, 0.748, 0.0651], ["O", "2i", 0.2848, 0.252, 0.706]], "relaxed_in": "r²SCAN", "starting_structure": "a calculated one, made by putting other elements into a structure from the Materials Project or the Crystallography Open Database and relaxing it with the learned potential PET-OMat"}, "values": {"magnetic_order": "antiferromagnetic", "kind_of_order_is_decided_in_this_method": true, "net_moment_μB_per_formula_unit": 0.0, "site_moments_μB": {"Ag": [0.47, -0.47], "Cu": [0.74, -0.74], "O2": [0.06, -0.06], "O3": [0.07, -0.07], "O4": [0.08, -0.08, 0.03, -0.03], "O1": [0.1, -0.1]}, "list_of_orders_from_another_structure_or_filling": [{"order": "parallel spins (0.3 μB on Ag and 0.9 μB on Cu)", "energy_meV_per_magnetic_atom": 0}, {"order": "spins opposed in all of the Ag–Cu pairs at 3.51 Å, all of the Ag–Ag pairs at 4.89 Å and all of the Cu–Cu pairs at 4.89 Å (0.2 μB on Ag and 0.9 μB on Cu)", "energy_meV_per_magnetic_atom": 8.6}, {"order": "spins opposed in half of the Ag–Cu pairs at 3.51 Å, all of the Ag–Ag pairs at 4.89 Å and all of the Cu–Cu pairs at 4.89 Å (0.2 μB on Ag and 0.9 μB on Cu)", "energy_meV_per_magnetic_atom": 13.6}, {"order": "the ground state's order (spins opposed in none of the Ag–Cu pairs at 3.51 Å, 1/4 of the Ag–Ag pairs at 4.89 Å and 1/4 of the Cu–Cu pairs at 4.89 Å)", "energy_meV_per_magnetic_atom": 14.9}]}, "ground_state": {"method": "r²SCAN", "program": "dft", "energy_above_hull_meV_per_atom": 12}, "notes_on_the_results": {"notes": ["By their coarse meshes of k-points, the list's energies can be several meV off.", "The runs in the list of orders had another structure, spin state or filling of the orbitals than the ground state, so their energies don't measure the coupling of its spins.", "The crystal's relaxation began in space group C2/m with 12 atoms in the primitive cell, and didn't keep that symmetry.", "Spins are parallel out to 3.54 Å, and opposed in half of the Ag–Ag pairs at 4.88 Å and in half of the Cu–Cu pairs at 4.88 Å. The spins form (100) layers 4.6 Å apart, two up and two down.", "This is the lowest state found from 11 collinear starts. The list's distances and energies, per Ag or Cu atom, are from rougher runs with fewer k-points, on the structure to which parallel spins first relaxed. With the two compared states relaxed and with the full k-points, this state lies 2.9 meV per Ag or Cu atom below parallel spins. The list leaves out further states, from +14.0 up. In the list, the states at 0, +8.6 and +14.9 are metals.", "This order ends lower than in the list, after a relaxation that strains the crystal by up to 7.3% and shifts atoms by up to 0.24 Å.", "Parallel spins gain 37 meV per Ag or Cu atom by a distortion that changes the crystal's symmetry, to which an opposed order led, and the comparison allows for that.", "Without a U, the gap in r²SCAN of a compound with moments on an open d shell can be several times too narrow."]}}